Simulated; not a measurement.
{"formula": "BaCuO2", "space_group": "Cmcm", "property": "refractive index and optical absorption", "method": {"name": "r²SCAN by independent particles, moved to HSE06's gap, without excitons, local fields, phonons or spin–orbit coupling", "program": "dft", "known_error": "We have no test on magnets, and in our tests on 54 other crystals with direct gaps over 1.2 eV, it missed the refractive index measured below the gap by 3% on average."}, "notes": ["The onsets share the error of HSE06's gap. In our tests on nine magnetic oxides of copper, HSE06's gap was always wider than the measured one, by 1.4 eV on average.", "The remaining notes are on the crystal's structure and ground state.", "r²SCAN can choose the wrong magnetic order, or give one to a crystal that really has none."], "caution": "Some of these results are doubtful; see the notes after them.", "values": {"refractive_index_at_long_wavelengths": 2.19, "electronic_permittivity": 4.93, "refractive_index_at_589_nm": 2.35, "refractive_index_at_589_nm_by_polarisation": {"along a": 1.89, "along b": 2.08, "along c": 3.07}, "birefringence_at_long_wavelengths": 0.84, "birefringence_at_589_nm": 1.188, "abbe_number": 8.4, "onset_of_direct_absorption_at_1_per_μm_eV": 3.24, "onset_above_band_gap_eV": 0.19, "onset_of_direct_absorption_at_10_per_μm_eV": 3.29, "direct_absorption_at_589_nm_per_μm": 0, "efficiency_of_an_ideal_solar_cell_0.5_μm_thick_by_direct_absorption_percent": 2.5}, "structure": {"cell": {"a": 3.963, "b": 16.542, "c": 4.019}, "sites": [["Ba", "4c", 0, 0.1643, 0.25], ["Cu", "4c", 0, 0.4391, 0.25], ["O", "4c", 0, 0.3249, 0.25], ["O", "4c", 0, 0.5524, 0.25]], "relaxed_in": "r²SCAN", "starting_structure": "a calculated one from the Materials Project"}, "ground_state": {"method": "r²SCAN", "program": "dft", "energy_above_hull_meV_per_atom": 0, "magnetic_order": "antiferromagnetic"}, "notes_on_the_results": {"notes": ["Every transition is moved up by 2.23 eV, which makes the least direct gap 3.24 eV, as in HSE06. The band gap in HSE06 is 3.05 eV, and without phonons nothing is absorbed between the two.", "The transition across r²SCAN's least direct gap is forbidden or nearly so: its Kane energy 2|p|²/m is under 0.01 eV. No transition at that point up to 3.0 eV higher has a mean Kane energy of 1 eV. But absorption is strong just above that gap, so the transition across the least direct gap doesn't describe the edge.", "Some polarisation reaches 1 per μm at 3.24 eV, and each has done so by 3.51 eV. But they don't all reach it at once until 4.28 eV. By axis, it is first reached at 3.26 eV along a, 3.46 eV along b and 3.24 eV along c.", "Up to 10 eV, the mean ε₂, smoothed, has peaks of 16 at 3.6 eV, 4.1 at 5.9 eV and 3.2 at 7.2 eV.", "The mean indices, the absorption, its onsets and the efficiency are from n and k averaged over the three principal polarisations, whose permittivities are the eigenvalues of the complex tensor. The electronic permittivity is the mean of those eigenvalues in the static limit, and so needn't be the mean index squared.", "Sunlight (AM1.5G) offers 1.6 mA/cm² above the band gap of 3.05 eV, of which a film 500 nm thick on a mirror, with no reflection at its front, absorbs 1.0. With only the radiative loss of a perfect absorber with that gap, a film's efficiency would be 2.5%. That is as uncertain as the absorption near the edge.", "The shift exceeds the gap that it corrects, so the strength of the absorption near the edge is uncertain. Where that absorption is strong, the index is uncertain too, even at long wavelengths. In a magnet one shift for all transitions is crude, and those within an ion's own shell, which colour many such crystals, are missing. Its magnetic order, with its orbitals, has less symmetry than the given structure, and so adds to any difference between polarisations. Domains, or warmth, would average that part out.", "The order of its spins splits polarisations that the given structure makes alike, so the spread of the onsets is unsure, and the birefringence may owe something to that order.", "The remaining notes are on the crystal's structure and ground state.", "Without a U, the gap in r²SCAN of a compound with moments on an open d shell can be several times too narrow."]}, "run_times": {"this_property": ["HSE06 single point with band energies (16 atoms, 36 k-points, bands at 4 k-points, spin-polarised): 6.7 min on 16 vCPUs (AMD EPYC).", "r²SCAN single point with independent-particle optics, 2 runs (16 atoms, 192 k-points, spin-polarised): 17 s (1 k-point for the optics, 42 empty bands) and 15 min (74 empty bands) on 16 vCPUs (AMD EPYC).", "Together these used 5.9 vCPU-hours."]}}